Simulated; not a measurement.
{"material": "amorphous SiO₂/largely crystalline HfO₂ with an oxide layer of 50% Ta and 50% Y, at 3.6×10¹⁴ cations/cm²", "family": "thinner and thicker dipole layers between amorphous silica and largely crystalline hafnia", "design": {"dopant": "Y", "codopant": "Ta", "share": 50, "cations": 4}, "added_cations_1e14_per_cm2": {"Ta": 1.81, "Y": 1.81}, "method": "Learned potentials made this structure. NEP89 quenched the two films, and PET-MAD relaxed them, and then, with every mass set to 25 u, melted the middle of the stack at 5000 K, held it at 3200 K for 4.5 ps, cooled it to 1400 K in 9 ps and then to 100 K, and relaxed it. r²SCAN at 500 eV (PAW, Γ point, dipole correction) then relaxed it for up to 12 steps, towards 0.12 eV/Å. Atoms tagged 0 stayed where the potentials put them, and those tagged 2 moved as one body. The undoped stacks' and crystalline oxides' values were calculated beforehand in the DFT code, with the same PAW files. A threshold shift is the vacuum step of a blank, which is the same stack with a layer of HfO₂, less this stack's. The blank's layer has as many cations as this one. What HSE06 adds to the blank is taken from a blank with eight. No cell was tested for whether bonds still join the silica to the hafnia.", "check_against_measurements": "At this dose the method failed its check. With La, Al and Y, mean shifts from the blank were 0.165 V off, where predicting no shift gives 0.166, though the three came out in the measured order. From the stack with no layer, which wasn't the check's zero, they were 0.05 V off. The measured values were interpolated or scaled from other doses, and the other elements and quantities are unchecked at this one. Measured with Ta alone, in other stacks: about +0.1 V from a cap of unknown dose (Sato et al., VLSI Symposium 2008). Measured with Y alone, in other stacks: −0.14 V for 0.1 nm of its oxide, and −0.22 V for 0.7 nm (Zheng et al., IEEE Transactions on Electron Devices, 2022).", "limits": "There is no silicon channel, gate metal or fixed charge, and the layer was put at the interface by hand. The potentials have no explicit long-range electrostatics. PET-MAD's energies favour large dipoles more than r²SCAN's do, so it probably exaggerates differences between layers. The slab's free faces can set its gap. The melt's height is fixed by an assumed volume for each oxide, which the added thickness mostly repeats.", "note": "This is one small glass. Its step scatters from glass to glass by 0.6 to 1.2 V, depending on the layer, so only the mean of many is a prediction. A state's shares are as the DFT code divides it among the atoms, and another division would give other shares.", "zero_of_the_shifts": "The blank only adds HfO₂ to HfO₂, which should shift nothing, yet its vacuum step lies 0.21 ± 0.05 V from that of the stack with no layer, for an unknown cause. So the zero of these shifts is unsure by about that much, and those from the blank were mostly more negative than the measured ones. This layer's mean shift is negative from the blank and positive from the stack with no layer, so the calculation doesn't show which way it moves a threshold.", "threshold_shift_of_all_cells_V": {"mean": -0.13, "standard_error": 0.082, "cells": 127, "mean_from_the_stack_with_no_layer": 0.084}, "r2SCAN": {"vacuum_step_hafnia_less_silica_eV": -1.03, "slab_gap_eV": 4.07, "highest_filled_state_shares": {"Si": 0.0, "O": 0.96, "Hf": 0.04, "Ta": 0.0, "Y": 0.0}, "lowest_empty_state_shares": {"Si": 0.0, "O": 0.41, "Hf": 0.55, "Ta": 0.03, "Y": 0.01}, "threshold_shift_V": -0.414, "largest_force_left_eV_per_angstrom": 0.088, "dopants": {"Ta": {"effective_coordination_number": 4.74, "oxygen_bond_angstrom": 1.909, "share_of_its_oxygens_on_Si": 0.4, "share_of_its_oxygens_on_Hf": 0.6}, "Y": {"effective_coordination_number": 5.16, "oxygen_bond_angstrom": 2.308, "share_of_its_oxygens_on_Si": 0.09, "share_of_its_oxygens_on_Hf": 0.91}}, "Si_O_Si_bridges": 43, "oxygens_on_one_Si": 10, "O_O_bonds": 0}, "structure_from_the_learned_potentials": {"cell_angstrom": [10.5, 10.5, 28.0], "elements": "Si O O O O O O Si O Si O O Si O Si Si O O O O O O O Si O Si Si Si O Si O O Si O Si O O O Si Si O O O O O O Si Si O O O O O O Si Si O O O O O Si Si O O O O Si O Si O Si Hf O O Hf O O Hf Hf Hf O O Hf O O Hf O O O O O O Hf Hf O O Hf O O O O O O O O Hf O O Hf O O Hf Hf O O Hf O O O O O O Hf O Hf O O O Hf O O O Hf Hf Hf Hf O O O O O Hf Hf O O Ta Y O Y O O O O O Ta", "tags": "111010101010111010011001010101100011111010010110000111001101001101000001211112221112221121212212111211121112221221221211222121111212212121212222111111111111", "positions_angstrom": [[0.506, 7.093, 13.798], [3.141, 0.002, 11.035], [0.558, 3.674, 13.773], [4.388, 4.452, 6.116], [3.096, 8.03, 11.504], [7.135, 4.186, 6.049], [4.976, 2.282, 11.547], [8.097, 5.47, 6.424], [7.311, 3.642, 10.295], [2.338, 1.19, 5.86], [6.454, 1.216, 9.83], [5.652, 2.505, 7.493], [5.796, 6.32, 9.112], [7.244, 6.271, 9.92], [9.526, 3.327, 13.105], [0.326, 8.301, 8.485], [8.497, 8.805, 11.929], [5.387, 7.601, 8.094], [7.51, 8.94, 7.027], [7.374, 1.737, 12.219], [4.416, 6.196, 12.858], [2.685, 3.723, 7.828], [7.8, 0.941, 7.618], [0.309, 3.721, 10.596], [9.202, 10.196, 5.472], [6.542, 2.34, 10.989], [0.176, 9.542, 5.803], [2.016, 3.587, 12.891], [9.549, 5.746, 5.724], [3.539, 1.582, 11.164], [9.929, 6.427, 14.848], [5.148, 8.707, 5.832], [6.307, 1.23, 8.265], [0.181, 9.492, 7.417], [2.196, 9.185, 10.791], [1.53, 4.384, 11.514], [9.778, 8.107, 9.728], [4.657, 6.374, 10.239], [8.151, 4.931, 9.578], [5.132, 10.328, 6.088], [8.482, 4.532, 13.256], [1.743, 5.409, 5.888], [5.978, 4.854, 8.33], [9.951, 2.804, 11.641], [0.517, 6.892, 7.695], [3.424, 2.032, 9.613], [4.503, 7.215, 11.628], [0.481, 6.482, 6.121], [0.49, 7.967, 5.335], [2.345, 2.781, 5.403], [3.814, 0.568, 5.543], [5.826, 8.176, 11.837], [1.757, 8.726, 9.277], [8.989, 2.108, 14.021], [2.765, 4.144, 6.258], [6.256, 7.944, 6.763], [9.698, 4.815, 10.12], [7.397, 7.238, 13.81], [8.501, 5.274, 8.0], [2.476, 2.145, 12.267], [6.557, 0.323, 5.425], [7.849, 10.387, 6.356], [7.125, 8.459, 12.784], [0.717, 9.394, 11.5], [1.267, 0.123, 5.231], [0.915, 2.764, 9.431], [5.297, 0.058, 7.714], [2.272, 2.344, 8.574], [1.971, 1.234, 7.444], [5.749, 4.013, 6.939], [7.004, 6.656, 6.144], [9.949, 8.357, 11.347], [9.964, 2.176, 22.334], [7.029, 0.41, 19.021], [4.638, 6.36, 18.303], [0.765, 4.905, 15.764], [8.125, 0.758, 15.841], [3.566, 3.925, 22.761], [2.124, 7.423, 21.239], [4.715, 5.673, 22.327], [7.947, 5.66, 14.847], [4.386, 9.841, 18.496], [9.67, 8.084, 18.578], [9.962, 5.675, 22.342], [5.964, 5.674, 20.742], [6.006, 0.423, 22.708], [1.38, 2.172, 18.468], [5.864, 5.257, 15.566], [8.815, 7.426, 22.769], [2.133, 7.486, 19.126], [8.818, 0.432, 22.769], [9.986, 1.624, 17.949], [8.816, 3.924, 22.764], [4.713, 9.17, 22.332], [2.565, 5.704, 18.353], [0.714, 9.168, 20.757], [1.696, 0.305, 19.151], [9.047, 6.139, 18.559], [5.458, 3.273, 17.691], [0.757, 3.927, 22.707], [0.831, 8.642, 14.175], [7.295, 7.351, 19.156], [3.153, 0.202, 15.179], [3.242, 9.172, 20.945], [6.228, 8.692, 17.123], [2.834, 5.268, 16.444], [3.995, 5.996, 14.755], [8.493, 2.176, 20.945], [0.758, 0.425, 22.707], [7.379, 7.425, 21.235], [1.185, 3.052, 16.54], [3.566, 7.423, 22.76], [9.965, 9.174, 22.344], [5.481, 8.195, 18.876], [8.492, 9.177, 20.958], [3.238, 5.674, 20.944], [9.784, 2.098, 16.047], [0.721, 2.174, 20.752], [2.145, 3.953, 19.147], [9.333, 4.068, 15.847], [0.712, 5.678, 20.755], [3.245, 2.172, 20.95], [6.007, 3.93, 22.707], [6.202, 5.084, 17.69], [3.567, 0.421, 22.763], [5.231, 1.357, 18.463], [0.614, 1.008, 14.969], [5.813, 2.134, 14.456], [3.105, 3.92, 14.053], [7.38, 0.426, 21.241], [0.455, 5.693, 17.644], [8.491, 5.676, 20.954], [6.006, 7.42, 22.703], [4.337, 9.5, 16.409], [7.377, 3.926, 21.235], [0.966, 9.034, 18.542], [4.713, 2.173, 22.34], [3.269, 1.821, 17.761], [5.967, 2.18, 20.757], [7.957, 6.118, 16.894], [0.756, 7.426, 22.717], [5.967, 9.169, 20.75], [2.128, 3.923, 21.234], [2.13, 0.422, 21.236], [7.709, 4.528, 18.918], [1.783, 6.197, 14.26], [7.24, 1.128, 14.064], [3.924, 2.325, 15.684], [4.243, 7.836, 15.288], [8.192, 9.806, 17.549], [10.478, 9.715, 16.804], [5.39, 0.765, 16.586], [2.349, 9.003, 16.928], [6.796, 9.822, 13.658], [10.438, 7.075, 12.274], [1.35, 9.906, 15.446]]}, "structure_after_r2SCAN": {"cell_angstrom": [10.5, 10.5, 28.0], "elements": "Si O O O O O O Si O Si O O Si O Si Si O O O O O O O Si O Si Si Si O Si O O Si O Si O O O Si Si O O O O O O Si Si O O O O O O Si Si O O O O O Si Si O O O O Si O Si O Si Hf O O Hf O O Hf Hf Hf O O Hf O O Hf O O O O O O Hf Hf O O Hf O O O O O O O O Hf O O Hf O O Hf Hf O O Hf O O O O O O Hf O Hf O O O Hf O O O Hf Hf Hf Hf O O O O O Hf Hf O O Ta Y O Y O O O O O Ta", "tags": "111010101010111010011001010101100011111010010110000111001101001101000001211112221112221121212212111211121112221221221211222121111212212121212222111111111111", "positions_angstrom": [[0.485, 7.039, 13.704], [3.151, -0.041, 11.026], [0.524, 3.615, 13.694], [4.388, 4.452, 6.116], [3.06, 7.993, 11.506], [7.135, 4.186, 6.049], [4.952, 2.263, 11.533], [8.097, 5.47, 6.424], [7.276, 3.637, 10.275], [2.338, 1.19, 5.86], [6.443, 1.199, 9.826], [5.652, 2.505, 7.493], [5.787, 6.319, 9.106], [7.227, 6.264, 9.924], [9.488, 3.274, 13.027], [0.326, 8.301, 8.485], [8.467, 8.798, 11.898], [5.387, 7.601, 8.094], [7.51, 8.94, 7.027], [7.361, 1.719, 12.179], [4.417, 6.129, 12.788], [2.685, 3.723, 7.828], [7.8, 0.941, 7.618], [0.283, 3.693, 10.551], [9.202, 10.196, 5.472], [6.517, 2.334, 10.973], [0.176, 9.542, 5.803], [1.987, 3.542, 12.825], [9.549, 5.746, 5.724], [3.528, 1.542, 11.148], [9.907, 6.385, 14.756], [5.148, 8.707, 5.832], [6.307, 1.23, 8.265], [0.181, 9.492, 7.417], [2.18, 9.16, 10.789], [1.512, 4.348, 11.459], [9.749, 8.123, 9.694], [4.621, 6.362, 10.199], [8.128, 4.925, 9.572], [5.132, 10.328, 6.088], [8.469, 4.503, 13.152], [1.743, 5.409, 5.888], [5.978, 4.854, 8.33], [9.933, 2.746, 11.572], [0.517, 6.892, 7.695], [3.416, 2.0, 9.603], [4.475, 7.189, 11.594], [0.481, 6.482, 6.121], [0.49, 7.967, 5.335], [2.345, 2.781, 5.403], [3.814, 0.568, 5.543], [5.787, 8.161, 11.798], [1.754, 8.703, 9.273], [8.943, 2.077, 13.96], [2.765, 4.144, 6.258], [6.256, 7.944, 6.763], [9.673, 4.796, 10.11], [7.369, 7.223, 13.753], [8.501, 5.274, 8.0], [2.438, 2.093, 12.222], [6.557, 0.323, 5.425], [7.849, 10.387, 6.356], [7.089, 8.448, 12.739], [0.693, 9.393, 11.471], [1.267, 0.123, 5.231], [0.895, 2.745, 9.388], [5.297, 0.058, 7.714], [2.272, 2.344, 8.574], [1.971, 1.234, 7.444], [5.749, 4.013, 6.939], [7.004, 6.656, 6.144], [9.919, 8.358, 11.311], [9.918, 2.051, 22.19], [6.985, 0.289, 18.886], [4.609, 6.284, 18.173], [0.75, 4.85, 15.657], [8.093, 0.723, 15.767], [3.52, 3.8, 22.616], [2.077, 7.299, 21.094], [4.668, 5.548, 22.182], [7.92, 5.616, 14.749], [4.36, 9.768, 18.349], [9.63, 7.976, 18.447], [9.916, 5.55, 22.198], [5.918, 5.549, 20.597], [5.96, 0.298, 22.564], [1.348, 2.06, 18.35], [5.854, 5.195, 15.463], [8.768, 7.302, 22.625], [2.106, 7.386, 18.984], [8.771, 0.307, 22.624], [9.956, 1.524, 17.844], [8.769, 3.799, 22.62], [4.666, 9.046, 22.188], [2.546, 5.6, 18.244], [0.667, 9.044, 20.613], [1.651, 0.185, 19.018], [9.032, 6.038, 18.435], [5.377, 3.217, 17.563], [0.711, 3.802, 22.562], [0.814, 8.586, 14.065], [7.238, 7.215, 19.012], [3.127, 0.158, 15.045], [3.195, 9.047, 20.8], [6.206, 8.622, 16.981], [2.819, 5.176, 16.338], [3.99, 5.921, 14.675], [8.447, 2.052, 20.8], [0.711, 0.301, 22.563], [7.333, 7.301, 21.091], [1.15, 2.99, 16.438], [3.519, 7.299, 22.615], [9.918, 9.05, 22.2], [5.458, 8.116, 18.721], [8.446, 9.053, 20.813], [3.192, 5.549, 20.799], [9.757, 2.06, 15.957], [0.674, 2.05, 20.607], [2.105, 3.845, 19.015], [9.309, 4.032, 15.745], [0.666, 5.554, 20.611], [3.198, 2.048, 20.806], [5.96, 3.806, 22.563], [6.181, 5.006, 17.579], [3.52, 0.297, 22.619], [5.202, 1.272, 18.335], [0.566, 0.96, 14.872], [5.795, 2.175, 14.402], [3.072, 3.878, 13.978], [7.334, 0.302, 21.096], [0.448, 5.632, 17.531], [8.445, 5.552, 20.81], [5.959, 7.295, 22.559], [4.31, 9.454, 16.262], [7.331, 3.802, 21.091], [0.935, 8.926, 18.392], [4.666, 2.049, 22.195], [3.235, 1.715, 17.648], [5.92, 2.055, 20.612], [7.945, 6.038, 16.782], [0.71, 7.301, 22.572], [5.921, 9.045, 20.606], [2.082, 3.798, 21.09], [2.083, 0.298, 21.092], [7.682, 4.404, 18.771], [1.759, 6.136, 14.154], [7.187, 1.115, 14.023], [3.891, 2.303, 15.608], [4.202, 7.761, 15.192], [8.176, 9.722, 17.411], [10.448, 9.619, 16.673], [5.37, 0.712, 16.456], [2.327, 8.963, 16.794], [6.74, 9.805, 13.611], [10.41, 7.044, 12.184], [1.323, 9.863, 15.322]]}, "run_times": ["melt and quench of 2 cells with the learned potential PET-MAD, 64 runs (156 atoms): 2,221 to 5,518 s each on 4 vCPUs (AMD EPYC, Intel Xeon).", "r²SCAN relaxation, 127 runs (156 atoms): 96 to 543 s each on 16 vCPUs (AMD EPYC, Intel Xeon).", "HSE06 single point, 4 runs (156 atoms): 345 to 803 s each on 16 vCPUs (AMD EPYC, Intel Xeon)."]}